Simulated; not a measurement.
{"property": "core-level binding energies and their shifts (XPS)", "surface": "bare Si(100), with buckled dimers (p(2×2))", "species": "SiH3(NiPr2) ((diisopropylamino)silane), after a reaction on the surface. It is split into C6H16NSi (bonded to the surface's Si) and H (bonded to the surface's Si). Within the adsorbate 1 Si–H bond opened.", "structure_from": "r²SCAN+rVV10 in our DFT code relaxed it, after a search with a learned potential. That search was for the whole adsorbate and met this product on the way, so other products may lie lower, and the barrier to it wasn't calculated. In that functional it lies at -2.63 eV from the clean slab and the free adsorbate.", "series": ["Core levels of the products of the adsorption of the monoaminosilanes on bare Si(100), with buckled dimers (p(2×2)), changing the amino group", "Core levels of the products of the adsorption of SiH3(NiPr2) on the bare (100) faces of group IV, changing the crystal", "Core levels of the products of the adsorption of SiH3(NiPr2) on Si(100), changing how the surface is ended"], "slab": "The slab was cut from the bulk crystal, with 7 atomic layers and an H-capped back. The lowest 2 layers and their H are held. Here its cell has 57 Si, 33 H, 6 C and N in all, on 1.18 nm², which makes 0.85 of the added species per nm². The p(2×2) buckling stands in for the real face's closely related c(4×2).", "definition": "A binding energy is the energy that takes one electron out of that atom's core shell, with the other electrons relaxed and the nuclei held, as in the main line of an X-ray photoelectron spectrum (XPS). It counts from the clean face's vacuum level, with the substrate's own lines held where they are on the clean face, as spectra are aligned in practice. A measured spectrum counts from the sample's Fermi level, and so lies several eV lower, so it's the distances between the lines here, the substrate's included, that compare with one. A shift is this line less the other, so that a positive one is a higher binding energy. Its initial-state part is the change in the depth of the shell's Kohn–Sham level without a hole, and its final-state part is the rest, which is negative where the hole is better screened. Satellites, multiplets and vibrations are left out.", "method": "Plane-wave PAW DFT in VASP 6.6.1, in r²SCAN, HSE06 and PBEsol, all on that one structure, with a cutoff of 450 eV, real-space projectors, Gaussian smearing of 0.05 eV, a shifted 2×2 mesh, and the Coulomb kernel cut off across the vacuum. The PAW files are Si_GW, H, C and N_GW. Each energy is the difference of two self-consistent total energies, with and without the hole (ΔSCF). The hole is spherical and has no spin, and the rest of the core is frozen. The runs have no spin. The electron leaves the slab. Our own classical correction turns the thin slab, with a hole in every cell, into a thick solid with one hole. It treats the hole as a charge in a layered dielectric (after Komsa and Pasquarello, Phys. Rev. Lett. 110, 095505, 2013), whose permittivity is the slab's own answer to a field in r²SCAN. With a hole the bands' fillings are held, with few or no empty bands, so VASP's warnings of too few bands and of their order are expected. The energy is minimised until a step gains under 3 meV, or for at most 16 steps (twice, if those still gain over 30), in PBEsol from the ground state's orbitals, and then in each other functional from the last one's. That aims at the state which grows out of the ground state, though where the hole pulls an empty level down, electrons can drift into it. HSE06 took one point of that mesh, plus r²SCAN's change from there to the whole mesh. Charges are Bader's, from critic2, and count the hole's own. They're only a rough guide to a shift, since a hole makes its atom's basin swell, and the border between two atoms of one element moves easily. So a species' gain of Bader electrons overstates what the hole draws from the slab, most of all where its atom is bonded to the surface. A bond here is a distance within about 0.4 Å of the sum of two covalent radii. For H that is 0.3 Å, so a line's fragment may be named without an H that bridges to the surface.", "scale": "The calculation gives only differences, so each functional is made to match one measured line of each element, which no shift depends on: Si 2p3/2 at 107.1 eV in SiH4 gas (our estimate from the 107.3 eV that Ozaki et al., 2016 give for Si 2p, which we take for the doublet's centre); N 1s at 405.52 eV in NH3 gas (as given by Jana and Herbert, 2023); C 1s at 290.84 eV in CH4 gas (as given by Wang and Chong, 2025).", "known_errors": "Our lab check was on bare and ended faces of Si, Ge, diamond and SiC, small organic molecules on Si and Ge, and bare III–V faces. r²SCAN missed 31 measured shifts between two lines of one element in one sample by 0.12 eV on average, or 25% of their mean size (HSE06 by 0.12 eV and PBEsol by 0.14 eV), and by 0.6 at most, and had the right sign in 24 of the 25 of 0.2 eV or more. It missed 6 distances between lines of unlike elements by 0.17 eV on average, or 0.06% (HSE06 by 0.16 eV and PBEsol by 0.24 eV), and by 0.3 at most. In a change of those from one species or surface to another it missed by 0.23 eV, or 25% of the changes' mean size. That met our own marks. It had no case like this one, with such a species on this sort of substrate, so these values' errors may be larger. On the molecules by which we chose the PAW files, r²SCAN's shifts differed on average from those of all-electron PySCF, whose whole core relaxes, by 0.18 eV for Si (7%; 6 molecules; 0.11 eV in the final-state part alone), 0.04 eV for N (1%; 8 molecules; 0.02 eV in the final-state part alone) and 0.05 eV for C (1%; 10 molecules; 0.03 eV in the final-state part alone). In tests on a few insulators and semiconductors, a line moved by 0.03 eV on average and 0.16 at most with the holes twice as far apart, at the same coverage (21 holes, in PBEsol); by 0.03 eV on average and 0.10 at most with a thicker slab (9 holes, in PBEsol); by 0.01 eV on average and 0.08 at most with a finer k-mesh (15 holes, in PBEsol); by 0.03 eV on average and 0.13 at most with a cutoff of 600 eV and exact projectors (9 holes, in r²SCAN). No shift of a surface species from a free molecule was checked against measurements, and such a one also has the error of the face's vacuum level. The lines are for this coverage, and include the field of the species in the other cells. In three PBEsol tests outside metals, a quarter of the coverage moved a line by 0.14 to 0.37 eV, or 14 to 27% of the species' change to the vacuum level. A line also depends on its structure: bonds 0.02 Å shorter moved one molecule's Hf 4f by 0.22 eV.", "substrate": {"about": "Its own lines are of a hole on one atom near the clean slab's middle, which is only 4 Å under its outermost atoms, moved by their initial-state shifts to the mean of that element's atoms there.", "binding_energy_eV": {"Si 2p3/2": {"r²SCAN": 104.24, "HSE06": 104.29, "PBEsol": 104.34}}, "standard_deviation_of_those_atoms'_levels_in_r²SCAN_eV": {"Si": 0.17}, "electronic_permittivity_in_the_slab's_middle_in_r²SCAN": 12.7, "change_of_the_vacuum_level_from_the_clean_face's_in_r²SCAN_eV": -1.28}, "lines": [{"line": "Si 2p3/2", "atom": "Si1", "which_is": "Si in C6H16NSi, bonded to 2 H and N, and to Si of the surface", "atoms_like_it_with_itself": 1, "bond_lengths_ang": {"H": [1.48, 1.49], "N": [1.89], "surface Si": [2.35]}, "height_over_the_clean_face's_outermost_heavy_atom_ang": 1.8, "binding_energy_eV": {"r²SCAN": 106.08, "HSE06": 106.13, "PBEsol": 105.96}, "shifts": [{"from": "the substrate's own line", "eV": {"r²SCAN": 1.83, "HSE06": 1.84, "PBEsol": 1.62}, "initial-state_part_in_r²SCAN_eV": 1.09, "final-state_part_in_r²SCAN_eV": 0.74}, {"from": "free SiH3(NiPr2)'s Si bonded to 3 H and N", "eV": {"r²SCAN": -0.33, "HSE06": -0.31, "PBEsol": -0.42}, "initial-state_part_in_r²SCAN_eV": 2.13, "final-state_part_in_r²SCAN_eV": -2.46}], "in_r²SCAN": {"bader_charge_without_and_with_the_hole_e": [1.77, 1.02], "species'_gain_of_bader_electrons_with_the_hole": 0.71, "correction_for_the_hole's_images_already_included_eV": 2.68}}, {"line": "N 1s", "atom": "N2", "which_is": "N in C6H16NSi, bonded to 2 C and Si, and to Si of the surface", "atoms_like_it_with_itself": 1, "bond_lengths_ang": {"C": [1.53, 1.53], "Si": [1.89], "surface Si": [2.0]}, "height_over_the_clean_face's_outermost_heavy_atom_ang": 1.6, "binding_energy_eV": {"r²SCAN": 405.01, "HSE06": 405.11, "PBEsol": 405.03}, "shifts": [{"from": "free SiH3(NiPr2)'s N bonded to 2 C and Si", "eV": {"r²SCAN": 1.38, "HSE06": 1.45, "PBEsol": 1.22}, "initial-state_part_in_r²SCAN_eV": 3.64, "final-state_part_in_r²SCAN_eV": -2.26}], "in_r²SCAN": {"bader_charge_without_and_with_the_hole_e": [-1.55, -1.36], "species'_gain_of_bader_electrons_with_the_hole": 0.42, "correction_for_the_hole's_images_already_included_eV": 2.75}}, {"line": "C 1s", "atom": "C3", "which_is": "C in C6H16NSi, bonded to H, 2 C and N", "atoms_like_it_with_itself": 2, "bond_lengths_ang": {"H": [1.09], "C": [1.52, 1.53], "N": [1.53]}, "height_over_the_clean_face's_outermost_heavy_atom_ang": 1.9, "binding_energy_eV": {"r²SCAN": 291.34, "HSE06": 291.41, "PBEsol": 291.28}, "shifts": [{"from": "free SiH3(NiPr2)'s C bonded to H, N and 2 C", "eV": {"r²SCAN": -0.01, "HSE06": 0.0, "PBEsol": -0.15}, "initial-state_part_in_r²SCAN_eV": 1.75, "final-state_part_in_r²SCAN_eV": -1.76}], "in_r²SCAN": {"bader_charge_without_and_with_the_hole_e": [0.29, -0.77], "species'_gain_of_bader_electrons_with_the_hole": 0.3, "range_of_the_like_atoms'_initial-state_shifts_from_this_one_eV": [0.0, 0.24], "correction_for_the_hole's_images_already_included_eV": 2.83}}, {"line": "C 1s", "atom": "C4", "which_is": "C in C6H16NSi, bonded to 3 H and C", "atoms_like_it_with_itself": 4, "bond_lengths_ang": {"H": [1.09, 1.09, 1.09], "C": [1.53]}, "height_over_the_clean_face's_outermost_heavy_atom_ang": 3.3, "binding_energy_eV": {"r²SCAN": 290.52, "HSE06": 290.51, "PBEsol": 290.41}, "shifts": [{"from": "free SiH3(NiPr2)'s C bonded to 3 H and C", "eV": {"r²SCAN": 0.22, "HSE06": 0.2, "PBEsol": 0.08}, "initial-state_part_in_r²SCAN_eV": 1.61, "final-state_part_in_r²SCAN_eV": -1.39}], "in_r²SCAN": {"bader_charge_without_and_with_the_hole_e": [0.07, -1.09], "species'_gain_of_bader_electrons_with_the_hole": 0.29, "range_of_the_like_atoms'_initial-state_shifts_from_this_one_eV": [-0.03, 0.17], "correction_for_the_hole's_images_already_included_eV": 3.09}}, {"line": "Si 2p3/2", "atom": "Si5", "which_is": "surface Si bonded to 3 Si, and to N of the species", "atoms_like_it_with_itself": 1, "bond_lengths_ang": {"Si": [2.35, 2.37, 2.39], "species N": [2.0]}, "height_over_the_clean_face's_outermost_heavy_atom_ang": -0.4, "binding_energy_eV": {"r²SCAN": 105.31, "HSE06": 105.42, "PBEsol": 105.31}, "shifts": [{"from": "the substrate's own line", "eV": {"r²SCAN": 1.06, "HSE06": 1.12, "PBEsol": 0.97}, "initial-state_part_in_r²SCAN_eV": 0.98, "final-state_part_in_r²SCAN_eV": 0.08}], "in_r²SCAN": {"bader_charge_without_and_with_the_hole_e": [0.2, -0.63], "correction_for_the_hole's_images_already_included_eV": 2.47}}, {"line": "Si 2p3/2", "atom": "Si6", "which_is": "surface Si bonded to H and 3 Si", "atoms_like_it_with_itself": 1, "bond_lengths_ang": {"H": [1.5], "Si": [2.36, 2.38, 2.44]}, "height_over_the_clean_face's_outermost_heavy_atom_ang": -0.3, "binding_energy_eV": {"r²SCAN": 104.24, "HSE06": 104.27, "PBEsol": 104.31}, "shifts": [{"from": "the substrate's own line", "eV": {"r²SCAN": 0.0, "HSE06": -0.02, "PBEsol": -0.03}, "initial-state_part_in_r²SCAN_eV": -0.16, "final-state_part_in_r²SCAN_eV": 0.16}], "in_r²SCAN": {"bader_charge_without_and_with_the_hole_e": [0.59, -0.62], "correction_for_the_hole's_images_already_included_eV": 2.44}}, {"line": "Si 2p3/2", "atom": "Si7", "which_is": "surface Si bonded to 3 Si, and to Si of the species", "atoms_like_it_with_itself": 1, "bond_lengths_ang": {"Si": [2.38, 2.39, 2.39], "species Si": [2.35]}, "height_over_the_clean_face's_outermost_heavy_atom_ang": -0.3, "binding_energy_eV": {"r²SCAN": 104.46, "HSE06": 104.54, "PBEsol": 104.55}, "shifts": [{"from": "the substrate's own line", "eV": {"r²SCAN": 0.22, "HSE06": 0.25, "PBEsol": 0.21}, "initial-state_part_in_r²SCAN_eV": 0.15, "final-state_part_in_r²SCAN_eV": 0.07}], "in_r²SCAN": {"bader_charge_without_and_with_the_hole_e": [0.02, -1.41], "correction_for_the_hole's_images_already_included_eV": 2.49}}], "agreement_of_the_functionals": {"shifts_whose_sign_they_agree_on": 5, "shifts_whose_sign_they_disagree_on": 0, "other_shifts_within_0.1_eV_of_zero_in_one_or_more": 3, "their_mean_span": "0.13 eV, or 21% of the shifts' mean size"}, "clean_face's_top_atoms'_binding_energies_in_r²SCAN_eV": ["Si bonded to 3 Si, 0.0 Å deep: 103.74", "Si bonded to 4 Si, 1.5 Å deep: 104.27", "Si bonded to 3 Si, 0.7 Å deep: 104.46"], "structure": {"about": "In Å, with z along the outward normal. The atoms with lines are numbered, and the rest of the species and the slab's nearest atoms follow.", "cell_ang": [[10.872, 0.0, 0.0], [0.0, 10.872, 0.0], [0.0, 0.0, 24.0]], "atoms": ["Si1 0.00 0.00 0.00", "N2 -0.98 1.59 -0.26", "C3 -2.47 1.45 0.05", "C4 -2.83 0.98 1.45", "Si5 -0.77 1.46 -2.24", "Si6 -3.49 -1.36 -2.13", "Si7 0.90 -0.24 -2.15", "H 0.69 0.12 1.31", "H -1.09 -1.00 0.13", "C -3.25 2.69 -0.38", "C -0.36 2.87 0.32", "C -0.75 3.18 1.75", "C 1.15 2.79 0.26", "H -3.10 3.54 0.28", "H -2.98 3.00 -1.40", "H -4.31 2.45 -0.39", "H -2.77 0.64 -0.61", "H -2.88 1.79 2.18", "H -2.15 0.22 1.82", "H -3.82 0.52 1.39", "H -0.71 3.68 -0.33", "H -0.53 2.34 2.42", "H -1.79 3.48 1.88", "H -0.13 4.02 2.07", "H 1.51 2.30 -0.65", "H 1.57 3.79 0.28", "H 1.56 2.24 1.11", "H -4.01 -0.92 -0.79", "Si 0.11 3.33 -3.37", "Si -5.33 -2.22 -3.32", "Si -2.65 0.51 -3.33", "Si -0.14 -2.06 -3.28", "Si 2.75 0.79 -3.27", "Si -1.74 -3.03 -1.80", "Si 3.78 2.46 -1.92", "Si 2.23 4.05 -2.64", "Si 5.37 3.39 -3.39", "Si 6.16 5.45 -2.63", "Si 1.39 1.94 -4.82", "Si -1.32 -0.75 -4.82", "Si -4.07 -3.45 -4.84", "Si 6.84 1.98 -4.60", "Si 8.22 6.26 -3.31"]}, "run_times": ["the ground state of a slab in VASP, in PBEsol and then r²SCAN, with its answer to a field (97 atoms): 434 s on 16 vCPUs (AMD EPYC).", "the ground state of a slab in VASP, in PBEsol and then r²SCAN and then HSE06 (97 atoms): 769 s on 16 vCPUs (AMD EPYC).", "a core hole of a slab in VASP, in PBEsol and then r²SCAN, 7 runs (97 atoms): 223 to 357 s each on 16 vCPUs (AMD EPYC, Intel Xeon).", "a core hole of a slab in VASP, in PBEsol and then r²SCAN and then HSE06, 7 runs (97 atoms): 281 to 429 s each on 16 vCPUs (AMD EPYC, Intel Xeon)."]}